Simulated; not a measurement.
{"formula": "Ag3AuZn", "space_group": "C2/m", "property": "relaxed structure and formation energy", "method": {"name": "r²SCAN", "program": "dft", "known_error": "On alloys and other crystals with few anions or none in our tests, it missed measured formation enthalpies by 0.05 eV per atom and volumes by 1.5% on average. Its competing phases and elements may have used any of our builds. Put on one zero, their energies agreed within 0.13 meV per atom in nine of ten, but about one magnetic run in fifty ended in another state."}, "notes": ["A learned potential took the relaxation's first steps, and DFT finished it. No distortion of lower symmetry was looked for, except any that an order of spins or orbitals brings, so the crystal may be unstable against one.", "The values with spin–orbit coupling rest on a further run, with no atom moved. All the others leave it out.", "The hull is built from a list of measured and predicted phases of these elements, in the same method. Most of those were relaxed by a learned potential and then loosely by DFT, which in a few left the potential's cell as it was.", "In our tests the cohesive energies of 22 transition metals missed by 0.4 eV per atom on average, and a compound carries its elements' errors in proportion.", "The states at the Fermi level are averaged over about 0.1 eV.", "A label such as Ag1 counts that element's sites, in the structure's order.", "The formation energy is relative to fcc Ag, fcc Au and hcp Zn.", "Our list of phases has no other structure of this formula, so none was compared."], "structure": {"cell": {"a": 14.437, "b": 4.059, "c": 5.747, "beta": 97.84}, "sites": [["Ag", "4i", 0.0007, 0, 0.257], ["Ag", "4i", 0.2042, 0, 0.8436], ["Ag", "4i", 0.4009, 0, 0.9634], ["Au", "4i", 0.3855, 0, 0.4632], ["Zn", "4i", 0.1964, 0, 0.337]], "relaxed_in": "r²SCAN", "before_relaxation": {"source": "a calculated one from the Alexandria database", "space_group": "C2/m", "cell": {"a": 14.691, "b": 4.09, "c": 5.8, "beta": 98.05}, "sites": [["Ag", "4i", 0.0007, 0, 0.2566], ["Ag", "4i", 0.2045, 0, 0.8419], ["Ag", "4i", 0.401, 0, 0.964], ["Au", "4i", 0.3863, 0, 0.4628], ["Zn", "4i", 0.1958, 0, 0.3337]]}}, "values": {"formation_energy_eV_per_atom": -0.079, "energy_above_hull_meV_per_atom": 22, "cohesive_energy_eV_per_atom": 2.78, "band_gap_eV": 0.0, "states_at_fermi_level_per_eV_per_atom": 0.25, "unenhanced_sommerfeld_coefficient_mJ_per_K2_per_mol_of_atoms": 0.6, "density_g_per_cm3": 11.66, "volume_Å3_per_atom": 16.68, "magnetic_order": "none", "formation_energy_with_spin_orbit_eV_per_atom": -0.08, "band_gap_with_spin_orbit_eV": 0.0, "states_at_fermi_level_with_spin_orbit_per_eV_per_atom": 0.26, "dimensions_of_bonding": 3, "is_polar": false, "nearest_neighbours_Å": {"Au–Zn": 2.68, "Ag–Zn": 2.77, "Ag–Ag": 2.8}, "neighbours": {"Ag1": "7 Ag at 2.80 to 2.95 Å, 1 Zn at 2.80 Å and 4 Au (2 at 2.95 and 2 at 2.97 Å) [cuboctahedron]", "Ag2": "4 Zn (2 at 2.77, 1 at 2.85 and 1 at 2.90 Å), 6 Ag at 2.83 to 2.94 Å and 2 Au at 2.88 Å [cuboctahedron]", "Ag3": "8 Ag at 2.83 to 2.89 Å, 2 Au at 2.85 and 2.91 Å and 2 Zn at 2.90 Å [cuboctahedron]", "Au": "3 Zn (2 at 2.68 and 1 at 2.73 Å), 8 Ag at 2.85 to 2.97 Å and 1 Au at 3.28 Å", "Zn": "3 Au (2 at 2.68 and 1 at 2.73 Å), 7 Ag at 2.77 to 2.90 Å and 2 Zn at 3.04 Å [cuboctahedron]"}, "lowest_mixture_of_other_formulas": [{"formula": "AgAuZn", "space_group": "P6_3/mmc", "share_of_atoms": 0.6, "formation_energy_eV_per_atom": -0.169, "structure_is_by_analogy": true}, {"formula": "Ag", "share_of_atoms": 0.4}], "energy_above_that_mixture_meV_per_atom": 22}, "notes_on_the_results": {"notes": ["The relaxed crystal is itself among the listed phases, one from Alexandria.", "No lower state came from starting with parallel spins."]}, "run_times": {"relaxation_and_ground_state": ["The learned potential PET-MAD, first guess at the structure, which DFT may not use (10 atoms): 12 s on 4 vCPUs (AMD EPYC).", "r²SCAN single point, 2 runs (10 atoms): 13 s (72 k-points, spin-polarised) and 13 s (200 k-points, light settings) on 4 vCPUs.", "r²SCAN single point, 3 runs (10 atoms): from 7 s (200 k-points, spin-polarised, light settings) to 11 s (576 k-points) on 16 vCPUs (AMD EPYC), summing to 26 s.", "r²SCAN relaxation, 2 runs (10 atoms, 5 steps): 16 s (240 k-points) and 22 s (576 k-points) on 16 vCPUs (AMD EPYC).", "r²SCAN single point with band energies (10 atoms, 288 k-points, bands at 404 k-points): 27 s on 16 vCPUs (AMD EPYC).", "r²SCAN single point with density of states (10 atoms, 135 k-points, 1,080-point k-mesh for the density of states): 10 s on 16 vCPUs (AMD EPYC).", "r²SCAN+SOC single point with density of states (10 atoms, 135 k-points, 1,080-point k-mesh for the density of states): 47 s on 16 vCPUs (AMD EPYC).", "Together these used 42 vCPU-minutes."]}}